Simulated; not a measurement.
{"step": "CHC(O)CHCC* + O* → CCCHC(C)O* + OH*", "face": "Rh(100)", "about": "Part of a network of reactions for the thermal atomic layer deposition of Rh on itself. The slab was cut from the crystal at rev-vdW-DF2's lattice (a = 3.811 Å), and is 7.6 Å thick, with its lowest 60% of atoms held. In rev-vdW-DF2 its surface energy is 14% above that of the lowest face that was tried, (111). In rev-vdW-DF2's tests of this slab with Cl, CO and an adatom, a finer k-mesh than the energies' moved an energy of adsorption by up to 0.01 eV (0.6%), a wider cell (where the site was the same) by 0.007 eV (0.4%), and more held layers by 0.02 eV (1.1%), where the percentages are of those energies' mean size.", "method": "Plane-wave PAW DFT in our DFT code. rev-vdW-DF2 made the structures and vibrations, from starts that learned potentials proposed, and r²SCAN+rVV10, optB88-vdW and RPBE are single points on those structures. optB88-vdW is close kin to rev-vdW-DF2, so their agreement shows little, and RPBE has no dispersion, so it binds large fragments too weakly. A star marks what is adsorbed. Each fragment is alone in its cell on a clean face, where a film that grows is crowded and rough. Energies are electronic, with no zero-point energy unless they say so. The slab is Rh80, with its lowest 48 atoms held, in a cell of 1.16 nm² by 25 Å, with a dipole correction. Its k-mesh is 2×2 shifted for structures and 3×3 for energies, which are extrapolated from a Gaussian smearing of 0.2 eV. Each energy had a search for lower electronic states. rev-vdW-DF2's also tested for a magnet, and the other methods have spin only where it found one. Wavenumbers are with the slab held still, so by the reduced mass the stretch of a bond to one of its atoms is too low, by up to about half where that atom is much the lighter. Reactants and products are each at their lowest found, and apart, from runs that aren't among those timed here. Atoms count as bonded within 1.22 times the sum of their covalent radii plus 0.1 Å, and hollows of different stacking aren't told apart.", "search": "The learned potential PET-MAD began 18 scans and 40 guesses with the bonds half made, and refined the lowest, which it also tried at 24 other places. Another learned potential climbed from 32 copies of the lowest tops. DFT tried 3 of the lowest paths, and a lower one may exist. Moves between sites and conformers are taken to be faster than the step. One calculator jumped between all these structures, which is the likely cause of any warning on its trajectory's energy.", "known_errors": ["Against 15 barriers of small molecules on Ru, Rh, Ir and NiAl, derived from measurements (three are those of functionals that match molecular beams, one of them RPBE), the mean absolute error was 0.41 eV (46% of the mean size) in rev-vdW-DF2, 0.50 (55%) in r²SCAN+rVV10, 0.35 (39%) in optB88-vdW and 0.16 (18%) in RPBE. On average rev-vdW-DF2 put the 7 from the gas 0.56 eV (77%) too low, the 5 splittings on the surface 0.29 eV (31%) too low and the 3 recombinations 0.28 eV (22%) too high. In rev-vdW-DF2, 29 differences between them of over 0.2 eV (0.87 on average) were 58% off, and 86% had the right sign. So rev-vdW-DF2 missed our pass mark (0.2 eV and 25%, with differences under 50% off and 85% right in sign). RPBE met it. Trends between faces are barely tested. No measured case had a halogen, a precursor or a large ligand, or was on Mo or a silicide.", "A random 162 steps were searched again on PET-MAD alone, about three times as hard and from another seed. In rev-vdW-DF2 its top was over 0.1 eV lower (about 14% of a typical barrier) in 24, and that much higher in 11. Only 10 of the lower ones were converged saddles that lead to the products, and those were at most 0.5 eV lower.", "As a test of the program alone, VASP made r²SCAN+rVV10 single points on the same structures for 1099 steps of smaller fragments without spin. Its barriers differed from our DFT code's by a mean 0.004 eV (0.6% of their mean size), and by at most 0.03."], "outcome": "The top is a saddle that was converged on DFT's forces, with a negative curvature along its mode. DFT relaxations from its two sides gave the structures before and after it. Those could stop at 0.05 eV/Å, so either may be a shelf and no true minimum.", "top_above_the_reactants_eV": {"rev-vdW-DF2": 0.85, "r²SCAN+rVV10": 1.03, "optB88-vdW": 0.87, "RPBE": 0.65, "range": "0.38 eV, 45% of their mean size (0.18 eV without RPBE)"}, "reaction_energy_eV": {"rev-vdW-DF2": -0.06, "r²SCAN+rVV10": 0.02, "optB88-vdW": 0.01, "RPBE": -0.32, "range": "0.34 eV, 332% of their mean size (0.08 eV without RPBE)", "signs": "too near zero to tell"}, "rates": {"about": "By transition-state theory, at kT/h over the highest in free energy of the top and the two sides, with no tunnelling, diffusion or count of equivalent paths. Where two fragments meet, a constant is per site, and is to be multiplied by both coverages. The adsorbate's atoms vibrate harmonically on a rigid slab, with imaginary modes and those under 50 cm⁻¹ raised to that, which understates the entropy of what is loosely bound.", "°C": [200, 300, 400], "forward": {"rev-vdW-DF2_zero_point_change_to_the_top_eV": -0.12, "rev-vdW-DF2_prefactor_over_the_top_at_300_°C_per_s": "1.3e+13", "log10_rate_constant_per_s": {"rev-vdW-DF2": [5.3, 6.7, 7.7], "r²SCAN+rVV10": [3.4, 5.1, 6.4], "optB88-vdW": [5.1, 6.6, 7.6], "RPBE": [7.5, 8.5, 9.2], "range": [4.1, 3.4, 2.8], "range_without_RPBE": [1.9, 1.6, 1.3]}}, "backward": {"rev-vdW-DF2_zero_point_change_to_the_top_eV": -0.12, "rev-vdW-DF2_prefactor_over_the_top_at_300_°C_per_s": "2.1e+12", "log10_rate_constant_per_s": {"rev-vdW-DF2": [4.0, 5.4, 6.4], "r²SCAN+rVV10": [2.9, 4.5, 5.7], "optB88-vdW": [4.4, 5.8, 6.8], "RPBE": [3.3, 4.8, 5.9], "range": [1.5, 1.3, 1.1], "range_without_RPBE": [1.5, 1.3, 1.1]}}}, "in_rev-vdW-DF2": {"apart": {"CHC(O)CHCC*": "C to 2 Rh (×3); C to 1 Rh (×2); O to 1 Rh", "O*": "O to 4 Rh", "CCCHC(C)O*": "C to 3 Rh; C to 2 Rh; C to 1 Rh; C to 4 Rh", "OH*": "O to 2 Rh"}, "along_the_path": {"before": {"eV_against_the_top_on_the_structures_mesh": -0.46, "parting_C6–H7_Å": 1.1, "forming_H7–O9_Å": 2.04, "bonded": "C to 3 Rh; C to 2 Rh (×2); C to 1 Rh; O to 2 Rh"}, "top": {"eV_against_the_top_on_the_structures_mesh": 0.0, "parting_C6–H7_Å": 1.32, "forming_H7–O9_Å": 1.28, "bonded": "C to 4 Rh; C to 2 Rh (×2); C to 1 Rh; O to 2 Rh"}, "after": {"eV_against_the_top_on_the_structures_mesh": -0.64, "parting_C6–H7_Å": 2.43, "forming_H7–O9_Å": 0.98, "bonded": "C to 3 Rh; C to 2 Rh (×2); C to 1 Rh; O to 2 Rh"}}, "at_the_top": {"bonds_to_the_slab_Å": {"C1–Rh(s)": [1.95, 1.98, 2.4, 2.52], "C2–Rh(s)": [2.03, 2.12], "C3–Rh(s)": [2.23], "C6–Rh(s)": [1.96, 1.98], "O9–Rh(s)": [1.97, 1.97]}, "own_bonds_Å": {"C1–C2": 1.39, "C2–C3": 1.41, "C3–H4": 1.1, "C3–C5": 1.5, "C5–C6": 1.49, "C6–H7": 1.32, "C5–O8": 1.22}, "bader_charge_e": -1.33, "bader_charges_e": {"C1": -0.27, "C2": -0.23, "C3": -0.05, "H4": 0.09, "C5": 0.98, "C6": -0.41, "H7": 0.38, "O8": -1.04, "O9": -0.78}, "work_function_eV": {"clean": 5.37, "with_it": 5.89}, "d_band_centre_of_the_bonded_atoms_when_clean_eV": -1.69, "largest_move_of_a_slab_atom_Å": 0.21, "wavenumbers_cm-1": "1405i 57 150 231 256 286 326 374 407 415 445 469 512 537 550 627 686 842 877 976 1038 1116 1205 1226 1438 1605 3033", "structure_Å": "C1 0.00 0.00 1.08; C2 0.00 -1.31 1.54; C3 -0.90 -2.11 2.27; H4 -1.56 -1.64 3.00; C5 -0.60 -3.55 2.58; C6 -0.10 -4.39 1.46; H7 -0.03 -5.69 1.71; O8 -0.87 -4.02 3.68; O9 -0.06 -6.95 1.46; Rh(s) -1.42 0.96 0.08; Rh(s) -1.54 -1.77 0.16; Rh(s) 1.33 1.00 0.06; Rh(s) 1.33 -1.72 0.07; Rh(s) -1.48 -4.42 0.05; Rh(s) 1.31 -4.36 0.11; Rh(s) -1.46 -7.12 0.09; Rh(s) 1.35 -7.11 0.10"}}, "run_times": ["a search for a fragment's poses with the learned potential PET-MAD (88 atoms): 760 s on 16 vCPUs (AMD EPYC).", "a search for a step's saddles with the learned potential PET-MAD (89 atoms): 1,666 s on 16 vCPUs (Intel Xeon).", "rev-vdW-DF2 search for a saddle and its ends in our DFT code, with the learned potential PET-MAD choosing the steps (89 atoms): 1,629 s on 16 vCPUs (Intel Xeon).", "rev-vdW-DF2 relaxation of a slab in our DFT code (80 atoms): 67 s on 16 vCPUs (Intel Xeon).", "rev-vdW-DF2 single point on a slab in our DFT code, with a search for lower electronic states, 3 runs (80 to 89 atoms): 36 to 509 s each on 16 vCPUs (AMD EPYC).", "r²SCAN+rVV10 single point on a slab in our DFT code, with a search for lower electronic states, 2 runs (80 to 89 atoms): 157 to 305 s each on 16 vCPUs (AMD EPYC).", "optB88-vdW single point on a slab in our DFT code, with a search for lower electronic states, 2 runs (80 to 89 atoms): 84 to 129 s each on 16 vCPUs (AMD EPYC, Intel Xeon).", "RPBE single point on a slab in our DFT code, with a search for lower electronic states, 2 runs (80 to 89 atoms): 55 to 153 s each on 16 vCPUs (AMD EPYC, Intel Xeon).", "searches for saddles and their ends with a learned potential, and not DFT (89 atoms): 33 s on one shared H100.", "rev-vdW-DF2 force constants of an adsorbate by finite differences in our DFT code, 2 runs (89 atoms): 618 to 1,082 s each on 16 vCPUs (AMD EPYC)."]}